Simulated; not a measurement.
{"formula": "Si", "space_group": "Cmcm", "property": "surface energy and band edges", "of": {"face": "(0 1 1)", "termination": "Si, with Si at 0.20 Å and Si at 0.47 Å beneath it as cut"}, "method": {"name": "r²SCAN on a slab, with HSE06 for the band edges that are marked so", "program": "dft", "known_error": "In our tests on ten faces, ionisation energies were on average 0.4 eV off in HSE06 and 0.8 in r²SCAN, and up to 1.1 and 1.7 too low (MgO), and seven faces' affinities 0.3 and 0.4 eV off on average, and up to 0.9 and 1.2; the surface energy is untested."}, "notes": ["The band edges given are the crystal's own.", "Broken Si–Si bonds may be left dangling, and a face that rebonds can have a far lower energy and other band edges.", "The surface stress is rough: in our test on one face of a metal, it went from 0.8 to 1.9 N/m with the mesh and the thickness.", "The cut breaks 9.4 Si–Si (2.34 to 2.38 Å) bonds per nm², for the two new faces together.", "The slab is bare and stoichiometric. A learned potential (PET-OMat) chose its cut and starting positions, from which r²SCAN relaxed it, with its middle held. A reconstruction may have been missed."], "caution": "Some of these results are doubtful; see the notes after them.", "structure": {"cell": {"a": 3.83, "b": 10.719, "c": 12.685}, "sites": [["Si", "8f", 0, 0.0287, 0.0906], ["Si", "8f", 0, 0.2427, 0.0549], ["Si", "8f", 0, 0.4287, 0.1573]], "relaxed_in": "r²SCAN", "starting_structure": "a calculated one from the Materials Project", "slab": {"atoms": 60, "thickness_A": 20.5, "surface_cell": {"a": 3.83, "b": 16.61, "gamma": 90.0}}}, "values": {"surface_energy_J_per_m2": 1.41, "ionisation_energy_eV": 4.81, "electron_affinity_eV": 4.11, "ionisation_energy_hse06_eV": 4.94, "electron_affinity_hse06_eV": 3.91, "work_function_eV": 4.84, "gap_at_face_eV": 0.0, "tensile_surface_stress_averaged_over_directions_N_per_m": -0.3, "outer_atoms_move_out_from_slab_middle_A": {"Si": -0.35}}, "measured": ["Measured on Si (cubic, Fd-3m): electron affinity 4.05 eV.", "Measured on Si (diamond, Fd-3m): electron affinity 4 eV (300 K).", "Measured on Si (Fd-3m): electron affinity 4.15 eV.", "Measured on Si (Fd-3m): ionisation energy 5.188 eV (single crystal).", "Measured on Si (Fd-3m): ionisation energy 5.1 eV (sum of gap and electron affinity).", "Measured on Si (Fd-3m): ionisation energy 5.12 eV.", "Measured on Si (Fd-3m): surface energy 1.24 J/m² (single crystal, solid-vapour).", "Measured on Si (Fd-3m): surface energy 1.24 J/m².", "Measured on Si (cubic, Fd-3m): work function 4.6 eV (300 K).", "Measured on Si (diamond, Fd-3m): work function 4.8 eV (300 K).", "Measured on Si (Fd-3m): work function 4.8 eV (p-type)."], "ground_state": {"method": "r²SCAN", "program": "dft", "energy_above_hull_meV_per_atom": 110, "magnetic_order": "none"}, "notes_on_the_results": {"notes": ["Relaxing forms new Si–Si bonds of 2.45 Å in place of severed ones.", "The face has states of its own at the Fermi level. Moments or a larger reconstruction could open a gap and lower the energy.", "HSE06 was run on a mesh that is coarse for a slab with no gap, so its band edges are less sure.", "The remaining notes are on the crystal's structure and ground state.", "Another structure of this formula, a measured one (COD 4104917) in space group Fd-3m, lies 110 meV per atom below the crystal.", "At its size, the gap in r²SCAN is typically 20 to 40% too narrow, by our tests, and can be under half the real one."]}, "run_times": {"this_property": ["The learned potential PET-OMat, first guess at the structure, which DFT may not use (12 atoms): 7 s on 4 vCPUs (AMD EPYC).", "The learned potential PET-OMat, screening and relaxations of candidate slabs, 3 runs (at most 128 atoms): from 75 s (1 face) to 8.8 min (14 faces) on 16 vCPUs (AMD EPYC), summing to 12 min.", "r²SCAN relaxation in a fixed cell, 12 runs (cell with vacuum): from 7 s (12 atoms, 36 k-points, 4 steps) to 2.1 min (72 atoms, 15 k-points, 11 steps) on 16 vCPUs (AMD EPYC), summing to 6.3 min.", "r²SCAN single point, 19 runs: from 8 s (24 atoms, 84 k-points) to 91 s (72 atoms, 40 k-points, cell with vacuum) on 16 vCPUs (AMD EPYC), summing to 9.9 min.", "r²SCAN single point, 3 runs: from 11 s (12 atoms, 36 k-points, cell with vacuum) to 19 s (24 atoms, 12 k-points, cell with vacuum) on 4 vCPUs (AMD EPYC), summing to 45 s.", "HSE06 single point with band energies (12 atoms, 96 k-points, bands at 2 k-points): 21 s on 16 vCPUs (AMD EPYC).", "r²SCAN single point with band energies (12 atoms, 96 k-points, bands at 1 k-point): 7 s on 4 vCPUs (AMD EPYC).", "r²SCAN single point with band energies (72 atoms, 40 k-points, bands at 14 k-points, cell with vacuum): 93 s on 16 vCPUs (AMD EPYC).", "HSE06 single point, 4 runs (cell with vacuum): from 2.1 min (12 atoms, 36 k-points) to 16 min (36 atoms, 12 k-points) on 16 vCPUs (AMD EPYC), summing to 29 min.", "Together these used 16 vCPU-hours.", "These runs were for 4 cuts of its faces together."]}}